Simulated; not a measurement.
{"formula": "HfCoSi", "space_group": "Pnma", "property": "dilute substitutional solute", "of": {"solute": "Mn"}, "method": {"name": "r²SCAN supercell, relaxed in a fixed cell and corrected for its strain", "program": "dft", "known_error": "In pure non-magnetic metals, plain r²SCAN missed 22 measured heats of solution by 0.13 eV on average and up to 0.5, 32 changes of volume by 0.6 Å³ and up to 3.8, with transition metals' the worst, and 18 bindings with a vacancy by 0.07 eV and up to 0.2, and all three heats at saturation were 0.3 to 0.7 eV too high; no compound was checked; no magnet was checked in this functional."}, "notes": ["One atom of Mn took the place of one of Co or Hf or Si in a ferromagnetic supercell of 48 atoms that repeats every 9.5 Å, and the atoms were relaxed in the fixed cell. Each of three unlike sites was calculated.", "The values leave out spin–orbit coupling.", "The remaining notes are on the crystal's structure and ground state.", "r²SCAN can give a metal moments that are too large, or that the real one lacks, and can choose the wrong order."], "values": {"replaces": "Co", "heat_of_solution_from_its_element_eV": -0.04, "chemical_potential_of_the_replaced_atom_for_that_heat_from_its_element_eV": -0.61, "heat_of_solution_at_saturation_eV": 0.34, "change_of_volume_Å3_per_solute_atom": 2.8, "solute_moment_μB": -2.5}, "structure": {"cell": {"a": 6.351, "b": 3.86, "c": 7.017}, "sites": [["Hf", "4c", 0.0041, 0.25, 0.1941], ["Co", "4c", 0.1508, 0.25, 0.5649], ["Si", "4c", 0.2834, 0.25, 0.8924]], "relaxed_in": "r²SCAN", "starting_structure": "a calculated one from the Materials Project"}, "ground_state": {"method": "r²SCAN", "program": "dft", "energy_above_hull_meV_per_atom": 0, "magnetic_order": "ferromagnetic"}, "notes_on_the_results": {"notes": ["Its heat of solution on Co is −0.04 eV, counted from antiferromagnetic δ-Mn (space group Im-3m, lower in r²SCAN than its usual form), so dissolving it gives off heat. That is for the growth of the host that favours the solute most, with a chemical potential, counted from the element at 0 K, of −0.61 eV for Co, in equilibrium with solid Hf₂CoSi₂ (structure by analogy). The heat would be 0.18 eV on Hf and 0.94 eV on Si, in the growth that favours each. So those differences needn't be site preferences. The Mn prefers the site of Co to that of Hf by 0.97 eV where the host is grown poorest in Co, the site of Co to that of Hf by 0.17 eV where it is poorest in Hf, and the site of Co to that of Hf by 0.46 eV where it is poorest in Si. At saturation the heat on Co is 0.34 eV, with chemical potentials, counted from the elements at 0 K, of −0.15 eV for Mn and −0.39 eV for Co, in equilibrium with solid HfMnSi from the Materials Project. The higher the heat at saturation, the less dissolves.", "With the Mn on Co, relaxing moves the nearest atoms: 4 Si by 0.05 Å outwards on average; 3 Hf by 0.02 Å outwards. The Mn ends 0.08 Å off the site, and as nearest neighbours has 4 Si at 2.37 to 2.46 Å and 3 Hf at 2.78 to 2.83 Å. By the cell's stress and the host's bulk modulus, each atom of Mn would swell the crystal by 2.8 Å³, or 20% of a mean atom's volume. The Mn has a moment of 2.47 μB, against the host's. It changes the crystal's net moment by −3.36 μB.", "On Hf the Mn would change the volume by −4.9 Å³, has a moment of 3.74 μB along the host's, and has 6 Si at 2.67 to 3.26 Å, 6 Co at 2.74 to 3.05 Å and 2 Hf at 3.24 Å. On Si it would change the volume by +3.1 Å³, has a moment of 3.06 μB along the host's, and has 4 Co at 2.35 to 2.48 Å and 5 Hf at 2.75 Å.", "No site between the atoms was calculated. Each cell was relaxed again after the Mn had been pushed 0.3 Å off its place, so that no symmetry could hold it. That gained no more than 0.02 eV. A lower form may still have been missed. Zero-point motion and the entropy of vibrations are left out."]}, "run_times": {"this_property": ["Choice of a supercell: 2 s on 16 vCPUs (Intel Xeon).", "r²SCAN single point, 12 runs (spin-polarised): from 29 s (12 atoms, 864 k-points) to 7.2 min (48 atoms, 6×6×6 k-mesh) on 16 vCPUs (AMD EPYC), summing to 30 min.", "r²SCAN relaxation in a fixed cell, 9 runs (48 atoms, 3×3×3 k-mesh, spin-polarised): from 78 s (4 steps) to 2.9 min (5 steps) on 16 vCPUs (AMD EPYC), summing to 18 min.", "Together these used 13 vCPU-hours.", "Its runs, timed or not, include those on the perfect crystal, but not any shared ones behind its elements' energies and its competing phases."]}}